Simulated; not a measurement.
{"formula": "NaTeI4", "space_group": "I-4m2", "property": "plasma frequency and Fermi velocity", "method": {"name": "r²SCAN+rVV10", "program": "The DFT code and BoltzTraP2 26.3.1", "known_error": "In our tests on 28 metals, its plasma frequencies missed the measured ones by 13% in the median and were mostly too high, most of all in the magnets Fe and FeSn, at 1.7 and 2.6 times the measured."}, "notes": ["BoltzTraP2 interpolated the bands from 1590 irreducible k-points. The sums over the Fermi surface are at 300 K, without spin–orbit coupling. The plasma frequency is Drude's, unscreened. All electrons are taken to have one mean free path λ, which isn't calculated. Correlations that make electrons heavier are left out."], "caution": "The crystal's structure or ground state is in some doubt; see the notes after the results.", "structure": {"cell": {"a": 6.169, "c": 12.284}, "sites": [["Na", "2a", 0, 0, 0], ["Te", "2c", 0, 0.5, 0.25], ["I", "4e", 0, 0, 0.2551], ["I", "4f", 0, 0.5, 0.0106]], "relaxed_in": "r²SCAN+rVV10", "starting_structure": "a calculated one from the Alexandria database"}, "values": {"plasma_frequency_eV": 3.97, "rms_fermi_velocity_1e5_m_per_s": 12.2, "resistivity_times_mean_free_path_1e-16_ohm_m2": 37.9, "lowest_plasma_frequency_eV": 0.25, "highest_plasma_frequency_eV": 4.86, "resistivity_times_mean_free_path_along_best_axis_1e-16_ohm_m2": 25.3, "resistivity_times_mean_free_path_along_worst_axis_1e-16_ohm_m2": null}, "ground_state": {"method": "r²SCAN+rVV10", "program": "dft", "energy_above_hull_meV_per_atom": 36, "magnetic_order": "none"}, "notes_on_the_results": {"notes": ["The plasma frequency is 4.86 eV in the ab plane and 0.25 along c, with a root mean square of 3.97. On their own k-mesh, these sums have 0.16 states per eV and atom at the Fermi level.", "The resistivity times λ is 25.3 × 10⁻¹⁶ Ω m² in the ab plane and 9100 along c, with a harmonic mean of 37.9. A product of over 999 isn't given as a value, since it is only rough, and the k-mesh's noise can make it far too low.", "The remaining notes are on the crystal's structure and ground state.", "In our runs, under 1% of the halogen-rich crystals that began from a measured structure were metals without moments. So the real crystal may distort, split its valences or take moments, and have a gap, though HSE06 seldom opened one in such a metal's own structure."]}, "run_times": {"this_property": ["r²SCAN+rVV10 single point with band energies (6 atoms, 200 k-points, bands at 46 k-points): 32 s on 4 vCPUs (Intel Xeon).", "r²SCAN+rVV10 single point with band energies, 6 runs (6 atoms, 200 k-points): from 13 s (bands at 89 k-points) to 87 s (bands at 320 k-points) on 16 vCPUs, summing to 3.2 min.", "BoltzTraP2, band interpolation and Boltzmann transport, 4 runs (6 atoms, 2 bands): from 4 s (46 irreducible k-points) to 21 s (1,590 irreducible k-points) on 4 vCPUs (AMD EPYC), summing to 34 s.", "Together these used 56 vCPU-minutes."]}}